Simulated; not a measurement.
{"formula": "ZnCN2", "space_group": "R-3m", "property": "refractive index and optical absorption", "method": {"name": "r²SCAN by independent particles, moved to HSE06's gap, without excitons, local fields, phonons or spin–orbit coupling", "program": "dft", "known_error": "In our tests on 54 crystals with direct gaps over 1.2 eV, it missed the refractive index measured below the gap by 3% on average, while Abbe numbers were about a quarter too high, and absorption near the edge was often only half the measured."}, "notes": ["Local fields, which are strong in a molecule or a molecular ion, would lower the index most along its bonds, and can halve the birefringence.", "The onsets share the error of HSE06's gap. In our tests on 150 semiconductors to which it gave 1 to 4 eV, HSE06 missed the measured gap by 0.3 eV on average, and was up to about 1 eV too narrow in ionic ones.", "The remaining notes are on the crystal's structure and ground state.", "The gap in r²SCAN is typically 20 to 30% too narrow, by our tests."], "values": {"refractive_index_at_long_wavelengths": 2.11, "electronic_permittivity": 4.43, "refractive_index_at_589_nm": 2.16, "refractive_index_at_589_nm_by_polarisation": {"across c": 1.82, "along c": 2.71}, "birefringence_at_long_wavelengths": 0.811, "birefringence_at_589_nm": 0.886, "abbe_number": 28, "onset_of_direct_absorption_at_1_per_μm_eV": 5.29, "onset_above_band_gap_eV": 1.86, "onset_of_direct_absorption_at_10_per_μm_eV": 5.5, "direct_absorption_at_589_nm_per_μm": 0, "efficiency_of_an_ideal_solar_cell_0.5_μm_thick_by_direct_absorption_percent": 0.0}, "structure": {"cell": {"a": 3.238, "c": 14.001}, "sites": [["Zn", "3a", 0, 0, 0], ["C", "3b", 0, 0, 0.5], ["N", "6c", 0, 0, 0.4125]], "relaxed_in": "r²SCAN", "starting_structure": "a calculated one from the Open Quantum Materials Database"}, "ground_state": {"method": "r²SCAN", "program": "dft", "energy_above_hull_meV_per_atom": 52, "magnetic_order": "none"}, "notes_on_the_results": {"notes": ["Every transition is moved up by 0.99 eV, which makes the least direct gap 4.76 eV, as in HSE06. The band gap in HSE06 is 3.43 eV, and without phonons nothing is absorbed between the two.", "The transition across r²SCAN's least direct gap, at Γ, is forbidden or nearly so: its Kane energy 2|p|²/m is under 0.01 eV. No transition at that point up to 3.0 eV higher has a mean Kane energy of 1 eV.", "Direct absorption that is under 1 per μm, but can still matter in a thick piece, begins at the least direct gap of 4.76 eV.", "Some polarisation reaches 1 per μm at 5.27 eV, and at 5.42 eV all of them do, a spread of 0.15 eV. By axis, it is first reached at 5.27 eV across c and 5.42 eV along c.", "Up to 12 eV, the mean ε₂, smoothed, has a peak of 8.7 at 6.1 eV.", "The remaining notes are on the crystal's structure and ground state.", "The crystal lies 52 meV per atom above another structure of this formula, a measured one (COD 2011885) in space group I-42d."]}, "run_times": {"this_property": ["HSE06 single point with band energies (4 atoms, 196 k-points, bands at 4 k-points): 8 s on 16 vCPUs (AMD EPYC).", "r²SCAN single point with independent-particle optics, 2 runs (4 atoms, 392 k-points): 3 s (1 k-point for the optics, 8 empty bands) and 11 s (11 empty bands) on 4 vCPUs (AMD EPYC).", "Together these used 3.1 vCPU-minutes."]}}